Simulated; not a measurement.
{"formula": "Eu2AuGe3", "space_group": "Fmmm", "property": "relaxed structure and formation energy", "method": {"name": "r²SCAN", "program": "our DFT code", "known_error": "On alloys and other crystals with few anions or none in our tests, it missed measured formation enthalpies by 0.05 eV per atom and volumes by 1.5% on average. Its competing phases and elements may have used any of our builds. Put on one zero, their energies agreed within 0.13 meV per atom in nine of ten, but about one magnetic run in fifty ended in another state."}, "notes": ["A learned potential took the relaxation's first steps, and DFT finished it. No distortion of lower symmetry was looked for, except any that an order of spins or orbitals brings, so the crystal may be unstable against one.", "The hull is built from a list of measured and predicted phases of these elements, in the same method. Most of those were relaxed by a learned potential and then loosely by DFT, which in a few left the potential's cell as it was.", "In our tests the cohesive energies of 22 transition metals missed by 0.4 eV per atom on average, and a compound carries its elements' errors in proportion.", "The states at the Fermi level are averaged over about 0.1 eV.", "A label such as Eu1 counts that element's sites, in the structure's order.", "The formation energy is relative to distorted bcc Eu (antiferromagnetic in r²SCAN), fcc Au and diamond Ge.", "r²SCAN puts Eu's filled 4f levels too high, which narrows the gap of a compound of divalent Eu or closes it, and its volume can be 5% too small.", "r²SCAN can choose the wrong magnetic order in a metal."], "caution": "Some of these results are doubtful; see the notes after them.", "values": {"formation_energy_eV_per_atom": -0.748, "energy_above_hull_meV_per_atom": 0, "cohesive_energy_eV_per_atom": 3.99, "band_gap_eV": 0.0, "states_at_fermi_level_per_eV_per_atom": 0.43, "unenhanced_sommerfeld_coefficient_mJ_per_K2_per_mol_of_atoms": 1.02, "density_g_per_cm3": 8.45, "volume_Å3_per_atom": 23.55, "magnetic_order": "ferromagnetic", "kind_of_order_is_decided_in_this_method": false, "net_moment_μB_per_formula_unit": 14.0, "formation_energy_with_spin_orbit_eV_per_atom": -0.762, "band_gap_with_spin_orbit_eV": 0.0, "states_at_fermi_level_with_spin_orbit_per_eV_per_atom": null, "dimensions_of_bonding": 3, "is_polar": false, "nearest_neighbours_Å": {"Ge–Ge": 2.45, "Au–Ge": 2.5, "Eu–Ge": 3.28, "Eu–Au": 3.33}, "neighbours": {"Eu1": "4 Au at 3.33 Å and 8 Ge (4 at 3.33 and 4 at 3.34 Å)", "Eu2": "10 Ge (2 at 3.28, 4 at 3.29 and 4 at 3.35 Å) and 2 Au at 3.34 Å", "Au": "3 Ge (2 at 2.50 and 1 at 2.51 Å) and 6 Eu (4 at 3.33 and 2 at 3.34 Å)", "Ge1": "2 Ge at 2.46 Å, 1 Au at 2.51 Å and 6 Eu (2 at 3.28 and 4 at 3.34 Å)", "Ge2": "2 Ge at 2.45 and 2.46 Å, 1 Au at 2.50 Å and 6 Eu (2 at 3.29, 2 at 3.33 and 2 at 3.35 Å)"}, "lowest_mixture_of_other_formulas": [{"formula": "EuGe2", "space_group": "P-3m1", "share_of_atoms": 0.5, "formation_energy_eV_per_atom": -0.608, "structure_is_from": "the Materials Project"}, {"formula": "EuAuGe", "space_group": "Imm2", "share_of_atoms": 0.5, "formation_energy_eV_per_atom": -0.81, "structure_is_from": "the Materials Project"}], "energy_above_that_mixture_meV_per_atom": -39}, "measured": ["Measured at an unlisted temperature: a = 8.577 Å, b = 9.002 Å and c = 14.855 Å (Sebastian et al., Inorganic Chemistry, 2010; COD 4316828). The relaxed volume is 1.4% smaller. In the measured cell, the relaxed fractional coordinates put every atom within 0.02 Å of its measured place.", "Measured: volume 23.89 Å³/atom (293 K, diffraction)."], "structure": {"cell": {"a": 8.589, "b": 8.865, "c": 14.85}, "sites": [["Eu", "8f", 0.25, 0.25, 0.25], ["Eu", "8h", 0, 0.2466, 0], ["Au", "8i", 0, 0, 0.3335], ["Ge", "8i", 0, 0, 0.1648], ["Ge", "16n", 0.2483, 0, 0.0824]], "relaxed_in": "r²SCAN", "before_relaxation": {"source": "a measured one from the Crystallography Open Database", "space_group": "Fmmm", "cell": {"a": 8.577, "b": 9.002, "c": 14.855}, "sites": [["Eu", "8f", 0.25, 0.25, 0.25], ["Eu", "8h", 0, 0.2485, 0], ["Au", "8i", 0, 0, 0.3334], ["Ge", "8i", 0, 0, 0.1647], ["Ge", "16n", 0.2482, 0, 0.0823]]}}, "notes_on_the_results": {"notes": ["The values with spin–orbit coupling rest on a further run, with no atom moved and the spins started along c. All the others leave it out. In our tests on six compounds, our DFT code and VASP differed by 0.01 eV per atom on average in the coupling's effect on the formation energy. The states vary steeply with energy near the Fermi level, so their average can be far from the density at that level itself.", "Learned potentials relaxed some other structures of this formula and put them higher, and DFT didn't calculate them. The nearest is in space group P-6m2, and is estimated to lie about 80 meV per atom higher.", "The relaxed crystal is itself among the listed phases, one from the Materials Project, and the Materials Project or the COD lists a sample in its space group.", "The magnetic order is undecided, since the lowest states are too close to rank with confidence."]}, "run_times": {"relaxation_and_ground_state": ["Our DFT code, r²SCAN single point (12 atoms, 32 k-points, spin-polarised): 25 s on 4 vCPUs (AMD EPYC).", "Our DFT code, r²SCAN single point, 28 runs (spin-polarised): from 12 s (12 atoms, 192 k-points, light settings) to 98 s (24 atoms, 128 k-points, light settings) on 16 vCPUs (AMD EPYC), summing to 21 min.", "Our DFT code, r²SCAN relaxation (12 atoms, 147 k-points, spin-polarised, 5 steps): 27 s on 16 vCPUs (AMD EPYC).", "Our DFT code, r²SCAN single point with band energies (12 atoms, 360 k-points, bands at 160 k-points, spin-polarised): 52 s on 16 vCPUs (AMD EPYC).", "Our DFT code, r²SCAN single point with density of states (12 atoms, 75 k-points, 600-point k-mesh for the density of states, spin-polarised): 24 s on 16 vCPUs (AMD EPYC).", "Our DFT code, r²SCAN+SOC single point with density of states (12 atoms, 75 k-points, 600-point k-mesh for the density of states): 6.8 min on 16 vCPUs (AMD EPYC).", "Together these used 7.9 vCPU-hours."]}}